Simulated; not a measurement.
{"formula": "FeSc2SnO6", "space_group": "P1", "property": "effective masses", "method": {"name": "r²SCAN+U without spin–orbit coupling or phonons, as the bare bands' conductivity masses, averaged over each edge's carriers at 300 K", "program": "The DFT code and BoltzTraP2 26.3.1"}, "notes": ["A carrier's mass is the harmonic mean over directions.", "The distance to the next band is the least at one k-point, among the states within 0.1 eV of the edge.", "The moments are held in their order, which a real crystal may have lost at 300 K. Another order, even of nearly the same energy, can halve or double a heavy mass.", "Values are capped at 50 mₑ. A heavier mass is only rough, and the interpolation's noise can make it far too light.", "These masses can depend strongly on the U, and with the same U two codes differed by a quarter in one of our tests. Real carriers in such a crystal may hop as small polarons, which are left out.", "The remaining notes are on the crystal's structure and ground state.", "In our tests on oxides, the gap in r²SCAN with a U missed measured ones by 0.5 eV on average, and was about as often too wide as too narrow.", "r²SCAN+U can choose the wrong magnetic order, or give one to a crystal that really has none."], "caution": "Some of these results are doubtful; see the notes after them.", "values": {"electron_mass_mₑ": 0.55, "electron_masses_by_direction_mₑ": {"at 17° from [011]": 0.52, "at 26° from [110]": 0.55, "at 20° from [101]": 0.58}, "electron_density_of_states_mass_mₑ": 0.53, "effective_density_of_conduction_states_at_300_K_per_cm3": 9.8e+18, "distance_to_the_next_conduction_band_of_its_spin_eV": 0.87, "hole_mass_mₑ": 49, "hole_masses_by_direction_mₑ": {"at 6° from [110]": 20, "at 6° from [1−10]": "over 50", "normal to the ab plane": "over 50"}, "hole_density_of_states_mass_mₑ": 24, "effective_density_of_valence_states_at_300_K_per_cm3": 3e+21, "distance_to_the_next_valence_band_of_its_spin_eV": 1.21}, "structure": {"cell": {"a": 5.304, "b": 5.328, "c": 5.647, "alpha": 117.23, "beta": 90.97, "gamma": 119.58}, "sites": [["Fe", "1a", 0, 0, 0], ["Sc", "1a", 0.2157, 0.4295, 0.6376], ["Sc", "1a", 0.7182, 0.4359, 0.1409], ["Sn", "1a", 0.5092, 0.0151, 0.5178], ["O", "1a", 0.1214, 0.5377, 0.3304], ["O", "1a", 0.322, 0.2213, 0.817], ["O", "1a", 0.4091, 0.2099, 0.3197], ["O", "1a", 0.6083, 0.9163, 0.8233], ["O", "1a", 0.8006, 0.9155, 0.331], ["O", "1a", 0.9067, 0.5001, 0.8161]], "relaxed_in": "r²SCAN+U (U = 2.5 eV on Fe)", "starting_structure": "a calculated one from the Alexandria database"}, "ground_state": {"method": "r²SCAN+U", "program": "dft", "energy_above_hull_meV_per_atom": 44, "magnetic_order": "antiferromagnetic"}, "notes_on_the_results": {"notes": ["Holes: 20.4 mₑ at 6° from [110], 91 at 6° from [1−10] and 1300 normal to the ab plane, with a harmonic mean of 49.4. Their density-of-states mass, with all bands and valleys, is 24.5 mₑ. At the edge's own wavevector, the next band of its spin lies 1.29 eV lower. Among the states within 0.1 eV of the edge, that vertical distance falls to about 1.21 eV.", "The magnetic cell is twice as large as the crystal's primitive cell. That folds the bands, so the next band can be the same one, brought from another wavevector.", "The remaining notes are on the crystal's structure and ground state.", "The lowest calculated mixture of competing phases rests on the fitted energy of Fe, with which that metal's compounds are usually off by 0.1 eV for each of its atoms, and seldom by over 0.3. Alloys and other metal-rich compounds of Fe are left out in r²SCAN+U, and one of them might lower the mixture."], "on_the_method": {"known_error": "We have no test on magnets or on bands as narrow as its holes', whose masses depend strongly on the functional and the U, and whose real carriers often hop as small polarons."}}, "run_times": {"this_property": ["r²SCAN+U single point with band energies, 6 runs (20 atoms, 196 k-points, spin-polarised): from 56 s (bands at 1 k-point) to 2.1 min (bands at 320 k-points) on 16 vCPUs (AMD EPYC), summing to 8.4 min.", "BoltzTraP2, band interpolation and Boltzmann transport (20 atoms, 4 bands, 419 irreducible k-points): 11 s on 4 vCPUs (Intel Xeon).", "Together these used 2.2 vCPU-hours."]}}